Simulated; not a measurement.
{"formula": "YZrCu", "space_group": "P4/nmm", "property": "plasma frequency and Fermi velocity", "method": {"name": "r²SCAN", "program": "The DFT code and BoltzTraP2 26.3.1", "known_error": "In our tests on 28 metals, its plasma frequencies missed the measured ones by 13% in the median and were mostly too high, most of all in the magnets Fe and FeSn, at 1.7 and 2.6 times the measured."}, "notes": ["BoltzTraP2 interpolated the bands from 6468 irreducible k-points. The sums over the Fermi surface are at 300 K, without spin–orbit coupling. The plasma frequency is Drude's, unscreened. All electrons are taken to have one mean free path λ, which isn't calculated. Correlations that make electrons heavier are left out."], "values": {"plasma_frequency_eV": 1.95, "rms_fermi_velocity_1e5_m_per_s": 2.68, "resistivity_times_mean_free_path_1e-16_ohm_m2": 38.4, "lowest_plasma_frequency_eV": 1.64, "highest_plasma_frequency_eV": 2.09, "resistivity_times_mean_free_path_along_best_axis_1e-16_ohm_m2": 34.4, "resistivity_times_mean_free_path_along_worst_axis_1e-16_ohm_m2": 49.9}, "structure": {"origin_choice": 2, "cell": {"a": 4.489, "c": 6.735}, "sites": [["Y", "2c", 0.25, 0.25, 0.3744], ["Zr", "2a", 0.75, 0.25, 0], ["Cu", "2c", 0.25, 0.25, 0.7747]], "relaxed_in": "r²SCAN", "starting_structure": "a calculated one from the Alexandria database"}, "ground_state": {"method": "r²SCAN", "program": "dft", "energy_above_hull_meV_per_atom": 57, "magnetic_order": "none"}, "notes_on_the_results": {"notes": ["The plasma frequency is 2.09 eV in the ab plane and 1.64 along c, with a root mean square of 1.95. On their own k-mesh, these sums have 0.46 states per eV and atom at the Fermi level.", "The resistivity times λ is 34.4 × 10⁻¹⁶ Ω m² in the ab plane and 49.9 along c, with a harmonic mean of 38.4."]}, "run_times": {"this_property": ["r²SCAN single point with band energies, 2 runs (6 atoms, 288 k-points): 16 s (bands at 72 k-points) and 17 s (bands at 160 k-points) on 4 vCPUs (Intel Xeon).", "r²SCAN single point with band energies, 13 runs (6 atoms, 288 k-points): from 6 s (bands at 360 k-points) to 29 s (bands at 320 k-points) on 16 vCPUs (Intel Xeon), summing to 3.3 min.", "BoltzTraP2, band interpolation and Boltzmann transport, 5 runs (6 atoms, 6 bands): from 4 s (72 irreducible k-points) to 49 s (2,400 irreducible k-points) on 4 vCPUs (AMD EPYC), summing to 70 s.", "BoltzTraP2, band interpolation and Boltzmann transport (6 atoms, 6 bands, 6,468 irreducible k-points): 2.9 min on 32 vCPUs (AMD EPYC).", "Together these used 2.5 vCPU-hours."]}}